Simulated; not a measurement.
{"film": "amorphous In–Zn oxide (In:Zn = 1:5)", "defect": "one added H", "method": "Plane-wave PAW DFT in VASP 6.6.1, with the potentials In_d, Ga_d_GW, Zn, O and H, at 450 eV, in a periodic amorphous cell of about 72 metal atoms, made self-consistent at the one k-point (¼, ¼, ¼). Each run begins with a rough one in PBEsol, which in a charged cell gives a BRMIX warning, as it starts from neutral atoms. Every run is a single point at a structure that r²SCAN relaxed in our DFT code, in a cell that a learned potential had quenched. A defect's structure is a minimum from a search about one site. It needn't be the lowest there, nor its charge the stable one. The cell has one defect for about 100 O, and a uniform background cancels any charge. Its O are matched to the perfect film's by the least movement, which also names any vacant site, and a distance from the defect is from the nearest of that site and its H. r²SCAN and LAK are meta-GGAs, and HSE06 is a screened hybrid. A quadrupole coupling, as NMR sees it, is C_Q = eQV_zz/h, where V_zz is the largest principal value in size of the electric field gradient at the nucleus, with the atoms at rest and no spin. η is that tensor's asymmetry, from 0 to 1, and near 1 the sign of C_Q means little. Q is 2.85783 for ²H, −25.58 for ¹⁷O, 772 for ¹¹⁵In, 107 for ⁷¹Ga and 122 for ⁶⁷Zn, in mb (Pyykkö, Mol. Phys. 116, 1328, 2018), the last good to 8%. The cores are frozen, so their polarisation is left out. The atoms described are any H, any hydroxyl's O, the nearest metal to any H on metal and, where electrons are trapped, the nearby metal or pair of metals whose spheres gain most s electrons in r²SCAN. Beside an H, those must also match the metals that hold the electrons in our DFT code. If that leaves no O or no metal, the most changed one is added, which is that within 4 Å whose 1s level the defect moves most, up or down. In, Ga and Zn count as bonded to O within 2.65, 2.35 and 2.5 Å, and to H within 2.45, 2.2 and 2.25, and H to O within 1.3.", "film's_making": "The film is modelled by 6 cubic, periodic and stoichiometric cells of 150 atoms, with no surface and no hydrogen of their own. A learned potential cooled each from a melt, at 30 K/ps from 1,900 to 700 K, at no pressure. Most compositions were cooled more slowly, but those like this one then tend to crystallise. 2 more of this film's cells were dropped for beginning to crystallise. r²SCAN relaxed the cells to zero pressure, though a cube keeps a shear stress of about 1 GPa, and aged them: it put a vacancy (neutral, and +2) or a proton at each O, or a hydride beside each metal atom, relaxed, undid that and relaxed again, and kept any form that was over 0.04 eV lower with no O–O or metal–metal bond. A wider search can still find lower ones. A sputtered or ALD film isn't made so, and its structure may differ.", "known_errors": "Against PySCF's r²SCAN with all electrons in 11 small molecules, the gradients at In, Ga and Zn were on average 10 to 12% too small with the usual potentials, and 2 to 4% with semicore ones, which free the next s and p shells. With either they were about 4% too small at O, and 3% too large at H. In four cells of amorphous InGaZnO₄, semicore potentials raised In's by 10%, Ga's by 9% and Zn's by 4%. No value here is corrected for that. In five defects' cells with the usual potentials, a cutoff of 600 eV or four k-points moved an element's in r²SCAN by under 1% on average. No larger cell was tried, and no second code has repeated a film.", "lab_check": "Against seven measured couplings of Zn, Ga and O in crystalline oxides and hydroxides, r²SCAN's median miss was 20%, which misses our bar of 15%, LAK's 20% and HSE06's 18%. r²SCAN's were 20 to 26% too small at three Ga, 43% at the one Zn, and up to 17% too large at three O. With semicore potentials, which we tried afterwards, its median miss was 18%. We found none at In or H, or in a film.", "series": "Quadrupole couplings: added H atoms in amorphous In–Zn oxide (In:Zn = 1:5)", "cell": {"name": "cell 2, site 143", "atoms_with_no_defect": "In12 Zn60 O78", "side_Å": 12.24, "film's_density_g/cm³": 5.92}, "charge": "−1", "hydrogen_is": "a hydroxyl", "atoms_within_4_Å_of_the_defect_or_described_below,_by_their_numbers_in_this_cell,_xyz_in_Å": "H 150: 0.00 0.00 0.00; O 123: -0.93 0.31 0.27; O 107: 1.43 -0.53 -0.40; Zn 52: -0.39 2.27 0.38; Zn 29: 0.62 -2.25 -0.19; In 6: -2.03 -0.50 -1.38; Zn 40: -1.02 -0.03 2.38; Zn 69: 2.43 0.55 0.72; O 143: -0.34 -1.71 -1.92; Zn 68: 1.36 -0.74 -2.39; O 76: 1.65 2.32 0.78; O 97: 0.16 2.51 -1.63; O 106: -0.80 -2.73 0.96; O 141: -0.61 1.91 2.46; Zn 67: 2.05 2.23 -1.54; O 78: -1.52 0.46 -3.29; O 82: 1.84 0.97 -3.11; Zn 23: 0.00 1.67 -3.41; O 88: 2.75 0.26 2.63; O 99: 0.07 -0.97 3.75; O 87: -2.53 -1.18 2.74; O 120: -3.36 -1.94 -0.56; In 0: 1.45 2.13 3.01; In 3: 3.13 -3.12 0.65", "about_this_form": ["In r²SCAN this form's highest filled level lies over the conduction edge or within 0.3 eV of it, so in a larger cell the band may take its electrons.", "Its H is bonded as at charge +1, and metals nearby trap the two further electrons. Except in Ga-rich films with no In, such forms nearly always lie over their site's form at +1 in HSE06, even with the Fermi level at the conduction edge.", "The film doesn't go back once this defect is undone, so its changes include a lasting rearrangement."], "nuclei": [{"nucleus": "²H of atom 150", "is": "a hydroxyl's H", "neighbours_(and_how_many_O_each_metal_has)": "nearest O at 1.017 and 1.58 Å; its O has Zn at 2.04 Å (5 O), In at 2.14 Å (5 O), Zn at 2.14 Å (4 O)", "C_Q_MHz": {"r²SCAN": 0.154, "LAK": 0.149, "HSE06": 0.153}, "η": {"r²SCAN": 0.09, "LAK": 0.1, "HSE06": 0.09}}, {"nucleus": "¹⁷O of atom 123", "is": "a hydroxyl's O", "neighbours_(and_how_many_O_each_metal_has)": "Zn at 2.04 Å (5 O), In at 2.14 Å (5 O), Zn at 2.14 Å (4 O); H at 1.017 Å", "from_the_defect_Å": 1.02, "in_the_perfect_film": "Zn at 2.01 Å (5 O), Zn at 2.04 Å (4 O), Zn at 2.09 Å (4 O), In at 2.10 Å (5 O)", "moved_from_there_Å": 0.18, "in_the_perfect_film_in_r²SCAN": {"C_Q_MHz": 3.17, "η": 0.79}, "C_Q_MHz": {"r²SCAN": -3.17, "LAK": -3.53, "HSE06": -3.13}, "η": {"r²SCAN": 0.85, "LAK": 0.7, "HSE06": 0.94}}, {"nucleus": "¹¹⁵In of atom 3", "is": "a metal with a share of the trapped electrons", "neighbours": "O at 2.10, 2.14, 2.17 and 2.18 Å; nearest metal Zn at 2.79 Å", "from_the_defect_Å": 4.47, "in_the_perfect_film": "O at 2.07, 2.10, 2.12, 2.13 and 2.15 Å; nearest metal Zn at 3.04 Å", "moved_from_there_Å": 0.19, "s_electrons_gained_in_r²SCAN": 0.1, "in_the_perfect_film_in_r²SCAN": {"C_Q_MHz": 120, "η": 0.58}, "C_Q_MHz": {"r²SCAN": 115, "LAK": 122, "HSE06": 128}, "η": {"r²SCAN": 0.74, "LAK": 0.91, "HSE06": 0.79}}, {"nucleus": "⁶⁷Zn of atom 29", "is": "a metal with a share of the trapped electrons", "neighbours": "O at 1.89, 1.92 and 2.05 Å; nearest metal Zn at 2.77 Å", "from_the_defect_Å": 2.34, "in_the_perfect_film": "O at 1.89, 1.90, 2.00 and 2.04 Å; nearest metal In at 2.87 Å", "moved_from_there_Å": 0.83, "s_electrons_gained_in_r²SCAN": 0.05, "in_the_perfect_film_in_r²SCAN": {"C_Q_MHz": -20.2, "η": 0.85}, "C_Q_MHz": {"r²SCAN": -27.4, "LAK": -27.0, "HSE06": -28.0}, "η": {"r²SCAN": 0.54, "LAK": 0.55, "HSE06": 0.5}}], "other_atoms_within_4_Å": {"columns": "the atom (and its neighbours), its distance from the defect in Å, C_Q in MHz in the perfect film in r²SCAN, the same here in r²SCAN, LAK and HSE06, and η here in r²SCAN", "rows": ["O 107 (Zn3, was InZn3) 1.58 3.83 2.55 2.36 2.72 0.81", "Zn 52 (5 O) 2.34 16.2 15.5 15.8 15.6 0.82", "In 6 (5 O) 2.50 169 168 168 178 0.55", "Zn 40 (4 O) 2.59 27.5 29.5 30.1 30.0 0.57", "Zn 69 (4 O) 2.59 -22.1 -17.3 -17.7 -18.5 0.11", "O 143 (InZn3) 2.60 -3.00 -2.71 -2.68 -2.80 0.92", "Zn 68 (4 O) 2.85 22.5 -22.3 -22.5 -23.1 0.40", "O 76 (InZn4) 2.95 2.52 1.53 -1.46 1.60 0.96", "O 97 (Zn4) 3.00 0.84 0.64 0.74 -0.60 0.88", "O 106 (Zn4) 3.00 2.21 2.69 2.53 2.66 0.56", "O 141 (InZn3) 3.18 2.72 2.50 2.39 2.59 0.80", "Zn 67 (4 O) 3.39 35.6 36.5 37.1 -37.6 0.98", "O 78 (InZn3) 3.65 -2.50 -2.51 -2.39 -2.60 0.76", "O 82 (Zn4) 3.74 -2.60 -2.33 -2.21 -2.43 0.19", "Zn 23 (4 O) 3.79 14.3 13.7 14.1 13.9 0.35", "O 88 (In2Zn2) 3.82 2.27 2.22 2.08 2.43 0.38", "O 99 (Zn4) 3.88 2.99 2.85 2.71 2.93 0.41", "O 87 (InZn3) 3.91 -1.38 -1.42 -1.32 -1.50 0.98", "O 120 (In3Zn) 3.91 3.30 3.42 3.26 3.59 0.60", "In 0 (6 O) 3.96 -181 203 202 213 0.77"]}, "run_times": ["r²SCAN ground state, with core levels and field gradients, in VASP, 2 runs (150 to 151 atoms): 463 to 633 s each on 16 vCPUs (AMD EPYC, Intel Xeon).", "LAK ground state, with core levels and field gradients, in VASP (151 atoms): 338 s on 16 vCPUs (Intel Xeon).", "HSE06 ground state, with core levels and field gradients, in VASP (151 atoms): 1,818 s on 16 vCPUs (Intel Xeon)."]}